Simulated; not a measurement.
{"fragment": "Co(CO)4", "formula": "CoC4O4", "covered_by": "CH3*, 4 in the cell, or 4.4 a nm²", "face": "CoAl(110)", "about": "Part of a network of reactions for the thermal atomic layer deposition of CoAl on itself. The slab was cut from the crystal at rev-vdW-DF2's lattice (a = 2.839 Å), and is 6.2 Å thick, with its lowest 50% of atoms held and Al and Co outermost. It's the face that NiAl and RhAl have lowest in rev-vdW-DF2, and its surface energy is 5% above that of CoAl's own lowest, (210), at the middle of the film's range of chemical potentials. In rev-vdW-DF2's tests of this slab with Cl, CO and an adatom, a finer k-mesh than the energies' moved an energy of adsorption by up to 0.02 eV (0.8%), a wider cell (where the site was the same) by 0.006 eV (0.3%), and more held layers by 0.04 eV (1.9%), where the percentages are of those energies' mean size. The clean slab has no moment in rev-vdW-DF2, but r²SCAN+rVV10 has a magnetic state that is 41 meV an atom lower, which isn't used.", "method": "Plane-wave PAW DFT in our DFT code. rev-vdW-DF2 made the structures and vibrations, from starts that learned potentials proposed, and r²SCAN+rVV10, optB88-vdW and RPBE are single points on those structures. optB88-vdW is close kin to rev-vdW-DF2, so their agreement shows little. RPBE has no dispersion, so it binds large fragments too weakly, to the slab and to each other. A star marks what is adsorbed. Energies are electronic, with no zero-point energy unless they say so. PET-MAD ran with D3 dispersion. The slab is Al32Co32, with its lowest 32 atoms held, in a cell of 0.91 nm² by 22.5 Å, with a dipole correction. Its k-mesh is 2×2 shifted for structures and 3×3 shifted for energies, which are extrapolated from a Gaussian smearing of 0.2 eV. Each energy had a search for lower electronic states. rev-vdW-DF2's also tested for a magnet, and the other methods have spin only where it found one. In a bond or a structure the slab's atoms are marked (s) and the layer's (l), and z is from the slab's highest atom under the layer alone. Atoms count as bonded within 1.22 times the sum of their covalent radii plus 0.1 Å, and hollows of different stacking aren't told apart. Wavenumbers are with the slab held still, so by the reduced mass the stretch of a bond to one of its atoms is too low, by up to about half where that atom is much the lighter. The layer is held still too, so the stretch of a heavy atom's bond to one of its light atoms can be several times too low. The layer's copies are spectators, and whatever the equation names is added to them. Every structure has that same count, which stay whole on the slab but are arranged anew, and its energy is taken against the layer alone, as its own search arranged it, which needn't be the lowest way. What is added can squeeze the spectators into the rest of a small cell, which can cost more than on a wide face at this coverage. Only a metal atom that is added, bare or in a complex, may bond to spectators, and not if one of its ligands is their like. Any other bond to one counts as another species, and so as another step. Whether such a layer would form, or last at a process's temperature, isn't tested here.", "the_layer_alone_in_rev-vdW-DF2": {"copies_by_their_bonds": {"C to 1 Al and 2 Co": 4}}, "known_errors": ["Against 9 binding energies of H, O and small molecules on Ru, Rh and Ir, derived from measurements, the mean absolute error was 0.33 eV (29% of the mean size) in rev-vdW-DF2, 0.49 (43%) in r²SCAN+rVV10, 0.33 (29%) in optB88-vdW and 0.29 (25%) in RPBE. In rev-vdW-DF2, all of them were too strong. RPBE's error is mostly that of NH₃ and two alkanes, which it binds too weakly or not at all. In rev-vdW-DF2, 7 differences between them of over 0.2 eV (0.61 on average) were 25% off, and 100% had the right sign. So rev-vdW-DF2 missed our pass mark (0.2 eV and 25%, with differences under 50% off and 85% right in sign). Trends between faces are barely tested. No measured case had a halogen, a precursor or a large ligand, or was on Mo or a compound.", "In all 26 whole reactions that were checked against tabulated enthalpies (of metal halides, carbonyls and RuO₄), all four methods put the way from the gaseous precursor to the film too far uphill, by a mean 1.6 to 1.9 eV a molecule (47% to 57% of the mean size). Their spread doesn't show this error, and how it's shared among the steps is unknown.", "That check is of clean faces. Among spectators only two values were checked, water's binding among O on Ru and CO's barrier to burning among O on Rh (with 0.44 of a layer, against the measured 0.5), and the mean absolute error was 0.18 eV (20% of the mean size) in rev-vdW-DF2, 0.33 (37%) in r²SCAN+rVV10, 0.18 (21%) in optB88-vdW and 0.27 (30%) in RPBE. These are too few for a pass.", "A lower arrangement may exist. A fragment that is no step's reactant has seldom had such a start.", "Of 161 random states and tops on covered faces, a search twice as long from another seed found one lower by over 0.1 eV for 29 (18%), by 1.12 eV at most, and only a higher one for 25. It found one for 1 of the 2 that had none.", "In 14 random cases with no spin in the narrower cells, VASP's r²SCAN+rVV10 gave the saddles' heights over their two ends within 0.008 eV of this program's on average (1.0% of their mean size), and 0.04 eV at worst."], "search": "The learned potential PET-MAD relaxed 56 starts, and then 32 changes to the lowest. The starts brought the free molecule down onto the layer or into a hole in it, or took its poses from the clean face, so a lower form may lie behind a barrier. One more had DFT's state on the clean face, held while the spectators settled. Some were set aside, as it broke up (15 starts). Another learned potential relaxed the lowest again. DFT relaxed 5 of the proposed structures.", "reaction": "Co(CO)4(g) → Co(CO)4*", "its_energy_eV": {"covered": {"rev-vdW-DF2": -3.28, "r²SCAN+rVV10": -3.21, "optB88-vdW": -3.33, "RPBE": -1.5, "range": "1.83 eV, 65% of their mean size (0.12 eV without RPBE)", "signs": "agree"}, "clean": {"rev-vdW-DF2": -3.9, "r²SCAN+rVV10": -4.07, "optB88-vdW": -3.78, "RPBE": -2.41}}, "rise_from_the_clean_face_eV": {"rev-vdW-DF2": 0.62, "r²SCAN+rVV10": 0.86, "optB88-vdW": 0.45, "RPBE": 0.91, "range": "0.46 eV, 65% of their mean size (0.41 eV without RPBE)", "signs": "agree"}, "entrance": "PET-MAD pressed the molecule through the layer onto the slab and lifted it off in several ways, and DFT relaxed only the highest point of the lowest one or two, with the height of its centre held and springs that keep its bonds from stretching far, which can raise it. A point whose layer then moved by over 0.8 Å is passed over, so the easiest way in may be lower. It lay 3.7 Å from the slab, and at -0.66 eV against the free molecule in rev-vdW-DF2. So no clear barrier over the gas was seen, but the potential may hide one further in. The layer moved by up to 0.3 Å in that relaxation, so a point further in may lie higher.", "in_rev-vdW-DF2": {"bonded": "Co to 2 Al and 2 Co; C to 1 Co (×2)", "bonded_on_the_clean_face": "Co to 2 Al and 2 Co; C to 1 Co (×2)", "bonds_to_the_slab_Å": {"Co1–Co(s)": [2.48, 2.48], "Co1–Al(s)": [2.69, 2.71], "C6–Co(s)": [1.83], "C8–Co(s)": [1.82]}, "own_bonds_Å": {"Co1–C2": 1.77, "C2–O3": 1.16, "Co1–C4": 1.77, "C4–O5": 1.16, "Co1–C6": 1.97, "C6–O7": 1.19, "Co1–C8": 2.0, "C8–O9": 1.19}, "bader_charge_e": -1.18, "bader_charges_e": {"Co1": 0.23, "C2": 0.87, "O3": -1.12, "C4": 0.88, "O5": -1.12, "C6": 0.67, "O7": -1.13, "C8": 0.68, "O9": -1.13}, "work_function_eV": {"the_layer_alone": 3.79, "with_it": 5.24}, "wavenumbers_cm-1": "44 49 70 75 85 93 107 143 177 233 247 312 341 400 408 413 419 447 461 497 505 535 541 1737 1763 1951 1985", "to_the_nearest_spectators_Å": ["O7–H(l) 2.18", "O7–H(l) 2.58", "C6–H(l) 2.79"], "structure_Å": "Co1 0.00 0.00 1.96; C2 -1.19 0.75 3.03; O3 -1.92 1.18 3.83; C4 1.20 -0.70 3.06; O5 1.94 -1.08 3.87; C6 -1.03 -1.67 1.83; O7 -1.43 -2.35 2.72; C8 1.11 1.66 1.83; O9 1.54 2.30 2.72; Al(s) -1.61 1.09 0.11; Al(s) 1.65 -1.13 0.14; Co(s) 0.88 1.31 0.05; Co(s) -0.84 -1.33 0.04; H(l) -2.72 -3.85 1.79; H(l) -0.09 -4.50 2.22; H(l) -3.71 -0.97 2.15"}, "doubts": ["Some of these results are doubtful; see the notes after them."], "notes_on_the_results": {"doubts": ["Co(CO)4* has a pose 0.30 eV lower in rev-vdW-DF2 that counts as broken, though its Co–C distance is only 2.62 Å, so its energy depends on where a bond is taken to end.", "In rev-vdW-DF2 1 of 5 starts of Co(CO)4* didn't stay as they were. The lowest of those became Co(CO)3* + CO*, 0.30 eV below the given state, which may be short-lived.", "On PET-MAD 15 of 56 starts of Co(CO)4* broke up, so it may split where it reaches the slab, as most of those starts put it in a ready hole in the layer. Its state is only the lowest that stayed whole.", "In rev-vdW-DF2 1 of 3 starts of Co(CO)4* on the clean face didn't stay as they were. The lowest of those became Co(CO)3* + CO*, 0.01 eV below the given state, which may be short-lived.", "On PET-MAD 27 of 112 starts of Co(CO)4* on the clean face broke up, so it may split as it lands. Its state is only the lowest that stayed whole."]}, "run_times": ["a search for a fragment's layers with the learned potential PET-MAD (116 atoms): 4,839 s on 16 vCPUs (AMD EPYC).", "anneals by molecular dynamics, and relaxations with a learned potential, and not DFT (80 atoms): 53 s on one shared H100.", "relaxations with a learned potential, and not DFT, 2 runs (80 to 89 atoms): 1 to 2 s each on one shared H100.", "rev-vdW-DF2 relaxation of a slab in our DFT code, 10 runs (80 to 89 atoms): 44 to 618 s each on 16 vCPUs (AMD EPYC, Intel Xeon).", "rev-vdW-DF2 single point on a slab in our DFT code, with a search for lower electronic states, 7 runs (80 to 89 atoms): 14 to 592 s each on 16 vCPUs (AMD EPYC, Intel Xeon).", "a search for a fragment's poses with the learned potential PET-MAD (73 atoms): 1,938 s on 16 vCPUs (AMD EPYC).", "a search for a fragment's poses among spectators with the learned potential PET-MAD (89 atoms): 624 s on 16 vCPUs (Intel Xeon).", "a search for spectators' places around a held fragment with the learned potential PET-MAD (89 atoms): 99 s on 16 vCPUs (AMD EPYC).", "r²SCAN+rVV10 single point on a slab in our DFT code, with a search for lower electronic states, 4 runs (80 to 89 atoms): 75 to 407 s each on 16 vCPUs (AMD EPYC, Intel Xeon).", "optB88-vdW single point on a slab in our DFT code, with a search for lower electronic states, 4 runs (80 to 89 atoms): 40 to 850 s each on 16 vCPUs (AMD EPYC, Intel Xeon).", "RPBE single point on a slab in our DFT code, with a search for lower electronic states, 4 runs (80 to 89 atoms): 19 to 1,490 s each on 16 vCPUs (AMD EPYC, Intel Xeon).", "rev-vdW-DF2 force constants of an adsorbate by finite differences in our DFT code, 2 runs (89 atoms): 527 to 538 s each on 16 vCPUs (Intel Xeon).", "rev-vdW-DF2 relaxation with a molecule's height held in our DFT code, with the learned potential PET-MAD choosing the steps, 2 runs (89 atoms): 297 to 516 s each on 16 vCPUs (AMD EPYC)."]}